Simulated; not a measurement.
{"formula": "Na3CeSm2S6", "space_group": "C2/m", "property": "refractive index and optical absorption", "method": {"name": "r²SCAN by independent particles, moved to HSE06's gap, without excitons, local fields, phonons or spin–orbit coupling", "program": "our DFT code", "known_error": "We have no test on magnets or with 4f electrons held in the core, and in our tests on 54 other crystals with direct gaps over 1.2 eV, it missed the refractive index measured below the gap by 3% on average."}, "notes": ["Spin–orbit coupling, which is left out, splits a partly filled f shell, and may change the gap and this spectrum markedly.", "The onsets share the error of HSE06's gap. We have no test on such magnets, and in our tests on 44 magnetic insulators of 3d metals HSE06 missed the measured gap by 0.7 eV on average.", "Coordinates of k are in the reciprocal axes of the conventional cell.", "The remaining notes are on the crystal's structure and ground state.", "Sm is calculated as trivalent, with its 4f electrons held in the core, so their moment and levels are left out. Its PAW file is pslibrary's, regenerated with an added f projector that was set by agreement with VASP.", "r²SCAN leaves the 4f electron of trivalent Ce at the Fermi level, which can make an insulator a metal. A partly filled 4f shell has several states in r²SCAN, and a calculation can end in one that is up to 0.1 eV per atom above the lowest. Sm's empty 4f level may really lie below the conduction band, and narrow the gap.", "Beside the open 4f shell of trivalent Ce, Eu or Yb, the gap in r²SCAN usually opens at the 4f levels, and was 4 to 8 times too narrow in our tests on five oxides.", "r²SCAN can choose the wrong magnetic order, or give one to a crystal that really has none."], "caution": "Some of these results are doubtful; see the notes after them.", "structure": {"cell": {"a": 7.099, "b": 12.296, "c": 7.039, "beta": 109.65}, "sites": [["Na", "2a", 0, 0, 0], ["Na", "4g", 0, 0.3332, 0], ["Ce", "2d", 0, 0.5, 0.5], ["Sm", "4h", 0, 0.1667, 0.5], ["S", "4i", 0.24, 0, 0.7338], ["S", "8j", 0.2467, 0.3311, 0.7332]], "relaxed_in": "r²SCAN", "starting_structure": "a calculated one from the Alexandria database"}, "values": {"refractive_index_at_long_wavelengths": 2.07, "electronic_permittivity": 4.27, "refractive_index_at_589_nm": 2.13, "refractive_index_at_589_nm_by_polarisation": {"perpendicular to the ab plane": 2.05, "along a": 2.17, "along b": 2.17}, "birefringence_at_long_wavelengths": 0.104, "birefringence_at_589_nm": 0.119, "abbe_number": 23, "onset_of_direct_absorption_at_1_per_μm_eV": 3.03, "onset_above_band_gap_eV": 0.19, "onset_of_direct_absorption_at_10_per_μm_eV": 5.39, "direct_absorption_at_589_nm_per_μm": 0, "efficiency_of_an_ideal_solar_cell_0.5_μm_thick_by_direct_absorption_percent": 3.6}, "ground_state": {"method": "r²SCAN", "program": "our DFT code", "energy_above_hull_meV_per_atom": 1, "magnetic_order_without_the_4f_moments_of_Sm": "ferromagnetic"}, "notes_on_the_results": {"notes": ["Every transition is moved up by 2.10 eV, which makes the least direct gap 2.84 eV, as in HSE06. That is also its band gap.", "The transition across r²SCAN's least direct gap, at the zone-boundary point k = (0, 1, 0), is weak: its Kane energy 2|p|²/m is 0.02 eV, as a mean over polarisations. The first transition at that point whose mean Kane energy is 1 eV or more lies 2.57 eV higher.", "Some polarisation reaches 1 per μm at 2.96 eV, but from 4.12 to 5.21 eV none does, and only at 5.26 eV do they all. The first polarisation lies along b and the last along b, 0° apart. In between, the strongest absorption falls back to 0.39 per μm, at 4.69 eV.", "Up to 10 eV, the mean ε₂, smoothed by 0.1 eV, has peaks of 0.22 at 3.1 eV, 6.7 at 6.1 eV and 9.4 at 8.7 eV.", "Sunlight (AM1.5G) offers 2.8 mA/cm² above the band gap of 2.84 eV, of which a film 500 nm thick on a mirror, with no reflection at its front, absorbs 1.5. With only the radiative loss of a perfect absorber with that gap, a film's efficiency would be 3.6%. That is as uncertain as the absorption near the edge.", "The shift exceeds the gap that it corrects, so the strength of the absorption near the edge is uncertain. Where that absorption is strong, the index is uncertain too, even at long wavelengths. In a magnet one shift for all transitions is crude, and those within an ion's own shell, which colour many such crystals, are missing. The 4f electrons of Sm are held in the core, so every transition from or to them is missing, and the real crystal can absorb light below these onsets. r²SCAN misplaces the f levels of Ce, so the transitions from or to them are unreliable.", "A weaker band lies below the main absorption, and the onset at 1 per μm may be either's.", "The remaining notes are on the crystal's structure and ground state.", "The spins lie 7.0 Å or more apart and hardly couple, so they would be paramagnetic at all but the lowest temperatures."]}, "run_times": {"this_property": ["Our DFT code, HSE06 single point with band energies (12 atoms, 3×3×3 k-mesh, bands at 7 k-points, spin-polarised): 4.2 min on 16 vCPUs (Intel Xeon).", "Our DFT code, r²SCAN single point with independent-particle optics, 2 runs (12 atoms, 160 k-points, spin-polarised): 57 s (1 k-point for the optics, 41 empty bands) and 8.8 min (76 empty bands, k·p interpolation between the k-points) on 16 vCPUs (Intel Xeon).", "Together these used 3.7 vCPU-hours."]}}